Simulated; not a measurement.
{"formula": "Y2Co12Si7", "space_group": "P-6", "property": "magnetic moments under pressure", "method": {"name": "r²SCAN, from cells of slightly less and more volume with the shape and atoms relaxed, at 0 K", "program": "dft", "known_error": "In our tests of r²SCAN on three strongly magnetic metals, the net moment's fall with pressure was within 12% of the measured one in two of them, but three times too small in YFe₂, and in 29 crystals whose d ln m/d ln V was 1 or more, another meta-GGA found no magnetic order in half, and typically differed by a factor of two in the rest."}, "notes": ["The remaining notes are on the crystal's structure and ground state.", "r²SCAN puts the magnetic metals Cr, Fe and Co too low in energy beside many of their compounds, so one that has been made can seem unstable, most of all where that element is among its competing phases.", "r²SCAN can give a metal moments that are too large, or that the real one lacks, and can choose the wrong order."], "structure": {"cell": {"a": 9.032, "c": 3.664}, "sites": [["Y", "1a", 0, 0, 0], ["Y", "1d", "1/3", "2/3", 0.5], ["Co", "3j", 0.1021, 0.3881, 0], ["Co", "3j", 0.3894, 0.2044, 0], ["Co", "3k", 0.046, 0.7633, 0.5], ["Co", "3k", 0.5552, 0.122, 0.5], ["Si", "1e", "2/3", "1/3", 0], ["Si", "3j", 0.0633, 0.6197, 0], ["Si", "3k", 0.2685, 0.0399, 0.5]], "relaxed_in": "r²SCAN", "starting_structure": "a calculated one from the Alexandria database"}, "values": {"log_moment_slope_with_log_volume": 5.07, "hydrostatic_bulk_modulus_GPa": 179}, "ground_state": {"method": "r²SCAN", "program": "dft", "energy_above_hull_meV_per_atom": 36, "magnetic_order": "ferromagnetic"}, "notes_on_the_results": {"notes": ["With 2% less and more volume (steps of 0.02 in ln V), and the shape and atoms relaxed, in the same magnetic order, the pressure changes by +3.77 and −3.37 GPa, which is a bulk modulus of 179 GPa. Each 1% of volume changes a by 0.30% and c by 0.40%.", "The integral of the spin density's size, which is 0.36 μB per atom, changes by −9.52% when squeezed and by +10.77% when stretched, so d ln m/d ln V is 5.07. The net moment changes by −0.476 and +0.634 μB per formula unit."]}, "run_times": {"this_property": ["r²SCAN relaxation in a fixed cell, 5 runs (21 atoms, 504 k-points, spin-polarised): from 2.1 min (2 steps) to 4.7 min (4 steps) on 16 vCPUs (Intel Xeon), summing to 18 min."]}}